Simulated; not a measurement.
{"formula": "C10H7ClN2", "space_group": "P2_1/c", "property": "electric field gradients and quadrupole couplings", "method": {"name": "r²SCAN+rVV10", "program": "dft", "known_error": "In our tests on 74 crystals, 83 quadrupole couplings of various elements lay typically 10% from the measured ones, and within 25% four times in five, though small ones can be far off."}, "notes": ["The gradients are for atoms at rest. Vzz is the tensor's principal value of largest size. A coupling is the size of eQVzz/h, for the isotope's tabulated quadrupole moment Q (Stone, IAEA, INDC(NDS)-0833, 2021). A site's number counts its element's sites in the structure's order.", "Our tests had no ²H, and no ¹⁴N in a molecule. Where water or a CH₃, NH₃ or NH₄ group turns, a measured coupling is an average, and can be far smaller.", "The remaining notes are on the crystal's structure and ground state.", "In a crystal of molecules, the gap in r²SCAN+rVV10 was typically 35 to 45% narrower than by G₀W₀ in our tests."], "caution": "Some of these results are doubtful; see the notes after them.", "values": {"sites": {"C1": {"Vzz_1e21_V_per_m2": 2.6, "asymmetry": 0.1}, "C2": {"Vzz_1e21_V_per_m2": 1.69, "asymmetry": 0.2}, "C3": {"Vzz_1e21_V_per_m2": 3.4, "asymmetry": 0.96}, "C4": {"Vzz_1e21_V_per_m2": 1.79, "asymmetry": 0.35}, "C5": {"Vzz_1e21_V_per_m2": 2.03, "asymmetry": 0.46}, "C6": {"Vzz_1e21_V_per_m2": -2.37, "asymmetry": 0.07}, "C7": {"Vzz_1e21_V_per_m2": -0.92, "asymmetry": 0.36}, "C8": {"Vzz_1e21_V_per_m2": 2.05, "asymmetry": 0.41}, "C9": {"Vzz_1e21_V_per_m2": -2.39, "asymmetry": 0.03}, "C10": {"Vzz_1e21_V_per_m2": -3.97, "asymmetry": 0.03}, "H1": {"Vzz_1e21_V_per_m2": 2.84, "asymmetry": 0.06, "isotope": "2H", "quadrupole_coupling_size_MHz": 0.196, "highest_NQR_line_MHz": 0.15}, "H2": {"Vzz_1e21_V_per_m2": 2.91, "asymmetry": 0.08, "isotope": "2H", "quadrupole_coupling_size_MHz": 0.201, "highest_NQR_line_MHz": 0.155}, "H3": {"Vzz_1e21_V_per_m2": 2.84, "asymmetry": 0.08, "isotope": "2H", "quadrupole_coupling_size_MHz": 0.196, "highest_NQR_line_MHz": 0.151}, "H4": {"Vzz_1e21_V_per_m2": 2.67, "asymmetry": 0.05, "isotope": "2H", "quadrupole_coupling_size_MHz": 0.184, "highest_NQR_line_MHz": 0.14}, "H5": {"Vzz_1e21_V_per_m2": 3.24, "asymmetry": 0.15, "isotope": "2H", "quadrupole_coupling_size_MHz": 0.224, "highest_NQR_line_MHz": 0.176}, "H6": {"Vzz_1e21_V_per_m2": 2.63, "asymmetry": 0.04, "isotope": "2H", "quadrupole_coupling_size_MHz": 0.182, "highest_NQR_line_MHz": 0.138}, "H7": {"Vzz_1e21_V_per_m2": 2.92, "asymmetry": 0.09, "isotope": "2H", "quadrupole_coupling_size_MHz": 0.201, "highest_NQR_line_MHz": 0.156}, "N1": {"Vzz_1e21_V_per_m2": -5.9, "asymmetry": 0.35, "isotope": "14N", "quadrupole_coupling_size_MHz": 2.92, "highest_NQR_line_MHz": 2.45}, "N2": {"Vzz_1e21_V_per_m2": -7.4, "asymmetry": 0.01, "isotope": "14N", "quadrupole_coupling_size_MHz": 3.66, "highest_NQR_line_MHz": 2.75}, "Cl": {"Vzz_1e21_V_per_m2": 34.0, "asymmetry": 0.11, "Vzz_axis": "towards a neighbouring C", "isotope": "35Cl", "quadrupole_coupling_size_MHz": 67.2, "highest_NQR_line_MHz": 33.7}}}, "structure": {"cell": {"a": 9.658, "b": 10.587, "c": 8.57, "beta": 100.84}, "sites": [["C", "4e", 0.0181, 0.1852, 0.4531], ["C", "4e", 0.0046, 0.5005, 0.2916], ["C", "4e", 0.1189, 0.0658, 0.2632], ["C", "4e", 0.1108, 0.6252, 0.1018], ["C", "4e", 0.1331, 0.1563, 0.3847], ["C", "4e", 0.1194, 0.5314, 0.2219], ["C", "4e", 0.2485, 0.636, 0.0651], ["C", "4e", 0.2906, 0.726, 0.9474], ["C", "4e", 0.3327, 0.5508, 0.1599], ["C", "4e", 0.4286, 0.7196, 0.5047], ["H", "4e", 0.0295, 0.2532, 0.5496], ["H", "4e", 0.0113, 0.0703, 0.8836], ["H", "4e", 0.2341, 0.2015, 0.4248], ["H", "4e", 0.2153, 0.6957, 0.4251], ["H", "4e", 0.2977, 0.0784, 0.8343], ["H", "4e", 0.291, 0.6819, 0.8317], ["H", "4e", 0.4439, 0.5315, 0.1705], ["N", "4e", 0.255, 0.0125, 0.7532], ["N", "4e", 0.4618, 0.1778, 0.9453], ["Cl", "4e", 0.2643, 0.0371, 0.1738]], "relaxed_in": "r²SCAN+rVV10", "starting_structure": "a measured one from the Crystallography Open Database"}, "ground_state": {"method": "r²SCAN+rVV10", "program": "dft", "energy_above_hull_meV_per_atom": 293, "magnetic_order": "none"}, "notes_on_the_results": {"notes": ["Among the atoms of Cl, Vzz lies along 2 different directions.", "By Löwdin's projections, Cl's p orbital along the axis of Vzz holds 1.29 electrons, and the two across it 1.94 each on average. These counts move charge from anions to cations, so they compare only between sites with like neighbours, and to about 0.03 electron. In our tests such counts followed large changes of a gradient, but not always those of about 10%.", "Where the asymmetry is near 1, Vzz's sign and axis say little.", "The remaining notes are on the crystal's structure and ground state.", "Its volume ends 9% smaller than in the measured structure from which it began. The calculation leaves out thermal and zero-point expansion."]}, "run_times": {"this_property": ["r²SCAN+rVV10 single point with electric field gradients (80 atoms, 48 k-points): 37 s on 16 vCPUs (Intel Xeon).", "r²SCAN+rVV10 single point (80 atoms, 48 k-points): 55 s on 16 vCPUs (Intel Xeon).", "Together these used 25 vCPU-minutes."]}}